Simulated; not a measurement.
{"property": "formation energy and charge levels of a defect in a 2D semiconductor or insulator", "host": "monolayer MoTe₂ (2H)", "formula": "MoTe2", "defect": "Cd on a site of Mo", "symbol": "Cd_Mo", "series": ["Atoms on a site of Mo, in monolayer MoTe₂, with what is put in changing", "Monolayers with Cd on the site of a cation, with the host changing"], "method": "Plane-wave PAW DFT in our DFT code, on a free-standing monolayer that repeats only in its plane, with no symmetry and no vibrations. r²SCAN+rVV10 made 77 rough relaxations in a cell of 36 sites at one k-point, from different sites, remade bonds, random moves and net spins, and from the lowest neutral shapes among 120 relaxations in a learned potential. The search had no starts from the learned potential PET-MAD. In 3,051 other cases its starts gave a neutral form over 0.1 eV (4% of a typical gap) below the other first starts' in 1.0%, and such a form of another defect in 2.4%. That test covered only neutral states. r²SCAN+rVV10 relaxed the lowest few at each charge in the main cell of 108 sites at Γ, and HSE06, which has no dispersion here, relaxed the lowest few of those, and each charge's shape at the next. r²SCAN+rVV10 also tried HSE06's lowest. rev-vdW-DF2 relaxed only r²SCAN+rVV10's lowest, or failing that HSE06's. Each of these three functionals has its own lattice, which is held. Forces were brought under 0.025 eV/Å. The charges from −2 to +2 were tried. The screened hybrid is a single point on HSE06's structure. It is r²SCAN with a share of exact exchange that follows the sheet's calculated screening, from 5% at short range to 100% at long range. Spin–orbit coupling is only in the values that name it, which are single points with any moment along the normal. Each listed charge's lowest state in the main cell was tested by our DFT code's search for lower electronic states. A charged cell is corrected to a lone defect by our own form of the dielectric-slab correction (after Komsa and others, Phys. Rev. X 4, 031044), with r²SCAN+rVV10's static polarisabilities and the far atoms' potentials.", "lab_check_and_known_error": "This kind missed its lab check for levels, sites and ionisation energies, and passed it for the type of doping. The levels were measured by tunnelling in Mo and W dichalcogenides on substrates, while these sheets are free, and are themselves uncertain by 0.1 to 0.35 eV. With spin–orbit shifts added, HSE06's one-electron levels missed 21 measured depths by 0.30 eV on average (14% of the gap, against a mark of 10%), mostly by being shallower, and ordered 87% of clearly different pairs rightly. Its charge transition levels missed 12 by 0.29 eV (15%), the screened hybrid's by 0.27 (14%), and both ordered only 55% rightly. HSE06 had the measured type of doping in 24 of 26 cases, and the site, shape or spin in 10 of 14, some of them measured on thicker crystals, and two hosts' ionisation energies missed by 3% on average. Before doubtful measurements were set aside those were 25 of 29, 10 of 15 and, for three hosts, 6%. No formation energy was checked against a measurement. In r²SCAN+rVV10, and mostly in Mo and W dichalcogenides, a cell about twice as large moved formation energies and levels by 0.02 eV on average (under 1% of the mean energy or gap), though a shallow carrier's can move by 0.2. In that functional VASP repeated 49 formation energies to 0.02 eV on average (0.7% of their mean size), and 99 levels to under 0.01 eV (0.3% of the gap). In 59 cases from across this kind, a search with three times the starts found an HSE06 state that was over 0.1 eV lower (4% of a typical gap) at 10 of 195 charges, by up to 0.85 eV, though at none in a Mo or W dichalcogenide.", "definitions": "A defect counts as named while its guests stay near their sites and no other atom leaves its own by most of a bond. Other defects of the same atoms, such as swaps, weren't searched in full. Charge transition levels are thermodynamic, between the lowest shapes and spins found at each charge, and include the weakly screened energy of charging a sheet in vacuum. Of the band gaps, only the screened hybrid's and G₀W₀'s have that energy too, so a level just beyond another method's edge (a negative depth) can be inside a free sheet's gap. The screened hybrid's depths can be a few tenths of an eV too large, as its gap is mostly wider than G₀W₀'s and lacks spin–orbit coupling. A substrate or a dielectric would narrow the gap, and make donors and acceptors shallower. A carrier spreads over the cell if its mean weight on the outer half of the atoms is over 60% of that on all. A charge that is only such a carrier isn't counted, and a method that doesn't hold a charge has no value for its levels. A defect that is positive at mid-gap acts as a donor, and one that is negative as an acceptor, while a neutral one may still be a deep trap. There two charges are given where a level lies within 0.1 eV, and a neutral defect's spread carrier counts as given up. The screening length is 2π times the in-plane polarisability. One-electron levels are Kohn–Sham eigenvalues above that method's valence band, aligned by the far atoms with no charge correction. They're among the ten bands on either side of the last filled one, less those that spread over the cell. Without spin or spin–orbit coupling each holds two electrons. HSE06's solid reservoirs have r²SCAN+rVV10's cells, which are scaled to its own minimum unless they hold layers, chains or molecules. In a limit that is rich in one of the host's elements, the monolayer sets the other's, and no further compound is considered. A method in which the monolayer is unstable against its elements has no such limits. Heights count from the bent sheet, and nearest atoms are in Å from the defect's middle, with z along the normal. Moments are Hirshfeld's. A small v is a vacancy.", "notes": ["Cd_Mo(0) has another spin within 0.05 eV in HSE06, so its spin is undecided.", "Cd_Mo(-1) has another spin within 0.05 eV in HSE06, so its spin is undecided.", "Cd_Mo(-2) is counted, in r²SCAN+rVV10 and the runs that start from it, with a net spin of 2 μB.", "Cd_Mo(-2) has another spin within 0.05 eV in HSE06, so its spin is undecided.", "In HSE06 the level to the charge +2 lies well inside the valence band, and isn't listed.", "In HSE06 and the screened hybrid the charge -2 is stable over less than 0.15 eV, which is within the method's error."], "host_values": {"lattice_constants_Å": {"HSE06": [3.512], "r²SCAN+rVV10": [3.54], "rev-vdW-DF2": [3.538]}, "bonds_in_HSE06_Å": {"Mo–Te": [2.7]}, "band_gap_eV": {"HSE06": 1.57, "screened hybrid": 1.9, "r²SCAN+rVV10": 1.17, "rev-vdW-DF2": 1.11, "r²SCAN+rVV10 with spin–orbit coupling": 1.04, "G₀W₀ from r²SCAN, on HSE06's structure": 1.67}, "valence_band_from_the_vacuum_eV": {"HSE06": -5.22, "screened hybrid": -5.4, "r²SCAN+rVV10": -5.08, "rev-vdW-DF2": -5.08, "r²SCAN+rVV10 with spin–orbit coupling": -4.95}, "static_screening_length_in_r²SCAN+rVV10_Å": 67.6, "carriers_trapped_by_the_perfect_sheet": {"about": "In the same cells and methods, the sheet with no defect was searched for a pair of holes or of electrons that traps itself, from joined atoms and broken bonds, and in HSE06 for a single carrier, from a few distortions. A positive depth means that they are lower trapped than in the band, and a negative one that the state is metastable. No barrier to trapping was calculated, and none of this was checked against a measurement.", "states": [{"carriers": "an electron", "structure_in_HSE06": "No bond is made or broken. The largest moment is 0.78 μB, on Mo.", "transition": "(0/-1)", "below_the_conduction_band_eV": {"HSE06": -0.06, "screened hybrid": 0.02}}, {"carriers": "two electrons", "structure_in_HSE06": "No bond is made or broken. The largest moment is 0.80 μB, on Mo.", "transition": "(0/-2)", "below_the_conduction_band_eV": {"HSE06": -0.33, "screened hybrid": -0.24}}]}, "formation_energy_eV_per_formula_unit": {"HSE06": -1.0, "r²SCAN+rVV10": -0.66, "rev-vdW-DF2": -0.53}}, "formation_energy_when_neutral_eV": {"from hcp Cd and bcc Mo": {"HSE06": 3.72, "r²SCAN+rVV10": 3.4, "rev-vdW-DF2": 3.58}, "on the two limits": "They are lower bounds, since a guest's own compounds with the host's elements may form first, which can raise them by several eV.", "Mo-rich, with Cd from hcp Cd": {"HSE06": 3.72, "r²SCAN+rVV10": 3.4, "rev-vdW-DF2": 3.58}, "Te-rich, with Cd from hcp Cd": {"HSE06": 2.72, "r²SCAN+rVV10": 2.74, "rev-vdW-DF2": 3.05}}, "charge_with_the_Fermi_level_at_mid_gap": {"HSE06": "0 or -1", "screened hybrid": "0 or -1", "r²SCAN+rVV10": "0 or -1", "rev-vdW-DF2": "0"}, "charges_stable_within_the_gap": {"HSE06": [1, 0, -1, -2], "screened hybrid": [1, 0, -1, -2]}, "charge_transition_levels": [{"transition": "(+1/0)", "from_the_vacuum_eV": {"HSE06": -5.0, "screened hybrid": -4.97, "r²SCAN+rVV10": -5.02, "rev-vdW-DF2": -5.06, "r²SCAN+rVV10 with spin–orbit coupling": -5.0}, "above_the_valence_band_eV": {"HSE06": 0.21, "screened hybrid": 0.42, "r²SCAN+rVV10": 0.06, "rev-vdW-DF2": 0.02, "r²SCAN+rVV10 with spin–orbit coupling": -0.05}, "below_the_conduction_band_eV": {"HSE06": 1.36, "screened hybrid": 1.48, "r²SCAN+rVV10": 1.12, "rev-vdW-DF2": 1.09, "r²SCAN+rVV10 with spin–orbit coupling": 1.09}}, {"transition": "(0/-1)", "from_the_vacuum_eV": {"HSE06": -4.38, "screened hybrid": -4.37, "r²SCAN+rVV10": -4.41, "rev-vdW-DF2": -4.41, "r²SCAN+rVV10 with spin–orbit coupling": -4.39}, "above_the_valence_band_eV": {"HSE06": 0.83, "screened hybrid": 1.03, "r²SCAN+rVV10": 0.67, "rev-vdW-DF2": 0.67, "r²SCAN+rVV10 with spin–orbit coupling": 0.56}, "below_the_conduction_band_eV": {"HSE06": 0.73, "screened hybrid": 0.88, "r²SCAN+rVV10": 0.5, "rev-vdW-DF2": 0.44, "r²SCAN+rVV10 with spin–orbit coupling": 0.48}}, {"transition": "(-1/-2)", "from_the_vacuum_eV": {"HSE06": -3.73, "screened hybrid": -3.61, "r²SCAN+rVV10": -3.68, "rev-vdW-DF2": -3.74, "r²SCAN+rVV10 with spin–orbit coupling": -3.66}, "above_the_valence_band_eV": {"HSE06": 1.48, "screened hybrid": 1.79, "r²SCAN+rVV10": 1.4, "rev-vdW-DF2": 1.34, "r²SCAN+rVV10 with spin–orbit coupling": 1.29}, "below_the_conduction_band_eV": {"HSE06": 0.08, "screened hybrid": 0.12, "r²SCAN+rVV10": -0.23, "rev-vdW-DF2": -0.23, "r²SCAN+rVV10 with spin–orbit coupling": -0.25}, "notes_on_the_results": {"caution": ["In HSE06 and the screened hybrid the perfect sheet's own level for trapped electrons is deeper than this one or within 0.2 eV of it, so in this step the defect holds them little better, if at all. At the charge -2, r²SCAN+rVV10 has another shape or spin than HSE06, and rev-vdW-DF2 starts from that."]}}], "agreement_of_the_methods": "HSE06, r²SCAN+rVV10 and rev-vdW-DF2 agree on the sign of the formation energy from the elements, and span 0.32 eV, or 9% of the largest. HSE06, screened hybrid, r²SCAN+rVV10 and rev-vdW-DF2 agree on its charge at mid-gap, though a level lies close to there. From the vacuum, the 4 functionals' (+1/0) levels span 0.09 eV, or 6% of HSE06's gap. From the vacuum, the 4 functionals' (0/-1) levels span 0.04 eV, or 3% of HSE06's gap. From the vacuum, the 4 functionals' (-1/-2) levels span 0.13 eV, or 8% of HSE06's gap.", "states": [{"charge": 1, "method": "HSE06", "net_spin_μB": 5, "structure": "One Cd lies on a site of Mo, with 6 Te at 2.87 Å.", "largest_moments_μB": ["Mo 0.52", "Mo 0.52", "Mo 0.52", "Mo 0.52", "Mo 0.52", "Mo 0.52", "Te 0.28"], "Bader_charges_e": ["Cd +0.49"], "one_electron_levels_in_the_gap_eV": {"HSE06": ["1.01: up, empty, 73% on Mo, 26% on Te", "1.42 (×2): up, empty, 60% on Mo, 39% on Te", "0.64 (×2): down, empty, 80% on Te, 16% on Mo, 5% on Cd", "1.06 (×2): down, empty, 67% on Mo, 31% on Te", "1.09: down, empty, 74% on Mo, 23% on Te"], "r²SCAN+rVV10 with spin–orbit coupling": ["0.24 (×2): empty", "0.53 (×2): empty", "0.56: empty", "0.63: empty", "1.01 (×2): empty"]}, "charge_correction_eV": 0.64, "nearest_atoms": ["Cd 0.00 0.00 -0.01", "Te 0.00 2.25 1.78", "Te 1.94 -1.11 -1.79", "Te -1.94 -1.11 -1.79", "Te 0.00 2.25 -1.79", "Te 1.94 -1.11 1.79", "Te -1.94 -1.11 1.79", "Mo 1.88 -3.17 0.00", "Mo -1.88 -3.17 0.00", "Mo -1.82 3.23 0.00", "Mo 3.70 -0.03 0.00", "Mo 1.82 3.23 0.00", "Mo -3.70 -0.03 0.00"], "next_states_found": [{"higher_by_eV": {"HSE06": 0.17}, "net_spin_μB": 3, "structure": "One Cd lies 0.31 Å sideways from a site of Mo, with 6 Te at 2.87 (×4) and 2.95 (×2) Å and 2 Mo at 3.36 Å."}, {"higher_by_eV": {"HSE06": 0.18}, "net_spin_μB": 1, "structure": "One Cd lies 0.35 Å sideways from a site of Mo, with 6 Te at 2.87 (×4) and 2.96 (×2) Å and 2 Mo at 3.33 Å. Its moments are opposed (a broken-symmetry state), so this isn't a true gap between multiplets."}]}, {"charge": 0, "method": "HSE06", "net_spin_μB": 4, "structure": "One Cd lies 0.23 Å sideways from a site of Mo, with 6 Te at 2.87 (×4) and 2.94 (×2) Å and 2 Mo at 3.44 Å.", "largest_moments_μB": ["Mo 0.64", "Mo 0.64", "Mo 0.48", "Mo 0.47", "Mo 0.45", "Mo 0.45", "Te 0.32"], "Bader_charges_e": ["Cd +0.55"], "one_electron_levels_in_the_gap_eV": {"HSE06": ["0.08: up, filled, 70% on Mo, 29% on Te", "0.15: up, filled, 77% on Te, 18% on Mo, 5% on Cd", "1.04: up, empty, 73% on Mo, 26% on Te", "1.48: up, empty, 58% on Mo, 41% on Te", "1.54: up, empty, 60% on Mo, 39% on Te", "0.32: down, filled, 78% on Te, 17% on Mo, 5% on Cd", "0.79: down, empty, 82% on Te, 14% on Mo", "1.09: down, empty, 65% on Mo, 32% on Te", "1.16: down, empty, 68% on Mo, 31% on Te", "1.19: down, empty, 73% on Mo, 24% on Te"], "r²SCAN+rVV10 with spin–orbit coupling": ["0.03: filled", "0.19: filled", "0.33: empty", "0.60: empty", "0.64 (×2): empty", "0.67: empty"]}, "nearest_atoms": ["Cd 0.00 0.00 0.00", "Te 2.07 -1.19 -1.72", "Te 2.07 -1.19 1.72", "Te 0.25 2.17 1.86", "Te 0.25 2.17 -1.86", "Te -1.76 -1.31 1.86", "Te -1.76 -1.31 -1.86", "Mo -1.56 3.06 0.00", "Mo -3.44 -0.18 0.00", "Mo 2.08 -3.31 0.00", "Mo 3.91 -0.15 0.00", "Mo 2.01 3.13 0.00", "Mo -1.70 -3.31 0.00", "Te -3.28 1.89 1.76", "Te -3.28 1.89 -1.76"], "next_states_found": [{"higher_by_eV": {"HSE06": 0.04}, "net_spin_μB": 2, "structure": "One Cd lies 0.26 Å sideways from a site of Mo, with 6 Te at 2.87 (×4) and 2.95 (×2) Å and 2 Mo at 3.42 Å. Its moments are opposed (a broken-symmetry state), so this isn't a true gap between multiplets."}, {"higher_by_eV": {"HSE06": 0.18}, "net_spin_μB": 6, "structure": "One Cd lies on a site of Mo, with 6 Te at 2.87 Å."}]}, {"charge": -1, "method": "HSE06", "net_spin_μB": 3, "structure": "One Cd lies on a site of Mo, with 6 Te at 2.92 Å.", "largest_moments_μB": ["Mo 0.54", "Mo 0.54", "Mo 0.54", "Mo 0.54", "Mo 0.54", "Mo 0.54", "Mo 0.17"], "Bader_charges_e": ["Cd +0.63"], "one_electron_levels_in_the_gap_eV": {"HSE06": ["0.13 (×2): up, filled, 66% on Mo, 32% on Te", "0.36 (×2): up, filled, 79% on Te, 16% on Mo, 5% on Cd", "1.06: up, empty, 74% on Mo, 26% on Te", "0.41 (×2): down, filled, 79% on Te, 16% on Mo, 5% on Cd", "1.23 (×2): down, empty, 67% on Mo, 31% on Te", "1.32: down, empty, 74% on Mo, 23% on Te"], "r²SCAN+rVV10 with spin–orbit coupling": ["0.02: filled", "0.10: filled", "0.23 (×2): filled", "0.28 (×2): filled", "0.70 (×3): empty", "0.74: empty"]}, "charge_correction_eV": 0.67, "nearest_atoms": ["Cd 0.00 0.00 -0.01", "Te 0.00 2.26 1.84", "Te 1.96 -1.13 -1.84", "Te -1.96 -1.13 -1.84", "Te 1.96 -1.12 1.84", "Te -1.96 -1.12 1.84", "Te 0.00 2.26 -1.84", "Mo 1.89 -3.15 0.00", "Mo -1.89 -3.15 0.00", "Mo 3.68 -0.06 0.00", "Mo 1.79 3.22 0.00", "Mo -1.79 3.22 0.00", "Mo -3.68 -0.06 0.00"], "next_states_found": [{"higher_by_eV": {"HSE06": 0.03}, "net_spin_μB": 1, "structure": "One Cd lies 0.32 Å sideways from a site of Mo, with 6 Te at 2.85 (×4) and 2.98 (×2) Å and 2 Mo at 3.34 and 3.39 Å. Its moments are opposed (a broken-symmetry state), so this isn't a true gap between multiplets."}, {"higher_by_eV": {"HSE06": 0.06}, "net_spin_μB": 1, "structure": "One Cd lies on a site of Mo, with 6 Te at 2.92 Å. Its moments are opposed (a broken-symmetry state), so this isn't a true gap between multiplets."}]}, {"charge": -2, "method": "HSE06", "net_spin_μB": 4, "structure": "One Cd lies on a site of Mo, with 6 Te at 2.92 Å.", "largest_moments_μB": ["Mo 0.77", "Mo 0.77", "Mo 0.77", "Mo 0.77", "Mo 0.77", "Mo 0.77", "Mo -0.16"], "Bader_charges_e": ["Cd +0.63"], "one_electron_levels_in_the_gap_eV": {"HSE06": ["0.00: up, filled, 69% on Mo, 28% on Te", "0.07: up, filled, 72% on Mo, 28% on Te", "0.39: up, filled, 74% on Mo, 25% on Te", "0.46 (×2): up, filled, 80% on Te, 16% on Mo, 5% on Cd", "1.40 (×2): up, empty, 53% on Mo, 46% on Te", "0.42 (×2): down, filled, 79% on Te, 16% on Mo", "1.45 (×3): down, empty, 70% on Mo, 28% on Te"], "r²SCAN+rVV10 with spin–orbit coupling": ["0.05: filled", "0.13: filled", "0.30 (×3): filled", "0.33 (×2): filled", "0.35: filled", "0.73: empty", "0.88 (×2): empty"]}, "charge_correction_eV": 2.65, "nearest_atoms": ["Cd 0.00 0.00 -0.02", "Te 1.96 -1.14 1.82", "Te -1.96 -1.14 1.82", "Te 0.00 2.27 -1.84", "Te -1.97 -1.15 -1.84", "Te 0.00 2.26 1.83", "Te 1.97 -1.15 -1.84", "Mo 1.76 3.28 0.00", "Mo -1.76 3.28 0.00", "Mo 3.72 -0.13 0.00", "Mo -3.72 -0.13 0.00", "Mo 1.97 -3.18 0.00", "Mo -1.97 -3.18 0.00"], "next_states_found": [{"higher_by_eV": {"HSE06": 0.02}, "net_spin_μB": 2, "structure": "One Cd lies 0.06 Å sideways from a site of Mo, with 6 Te at 2.90 (×2), 2.91 (×2) and 2.93 (×2) Å. Its moments are opposed (a broken-symmetry state), so this isn't a true gap between multiplets."}, {"higher_by_eV": {"HSE06": 0.11}, "net_spin_μB": 2, "structure": "One Cd lies 0.35 Å sideways from a site of Mo, with 6 Te at 2.83 (×2), 2.85 (×2) and 2.98 (×2) Å and 2 Mo at 3.37 Å. Its moments are opposed (a broken-symmetry state), so this isn't a true gap between multiplets."}]}], "run_times": ["r²SCAN+rVV10 single point in our DFT code (36 atoms): 14 s on 4 vCPUs (AMD EPYC).", "r²SCAN+rVV10 rough relaxations of the search, up to eight in turn, in our DFT code, 26 runs (36 atoms): 51 to 1,762 s each on 4 vCPUs (AMD EPYC 9755).", "relaxations with a learned potential, and not DFT (36 atoms): 3 s on one shared H100.", "r²SCAN+rVV10 single point in our DFT code, 7 runs (108 atoms): 43 to 263 s each on 16 vCPUs (AMD EPYC, AMD EPYC 9755).", "r²SCAN+rVV10 relaxation in our DFT code, 19 runs (108 atoms): 240 to 853 s each on 16 vCPUs (AMD EPYC 9755, Intel Xeon 6975P-C).", "HSE06 single point in our DFT code (108 atoms): 14 s on one H100.", "HSE06 relaxation in our DFT code, 27 runs (108 atoms): 21 to 67 s each on one H100.", "HSE06 search for a lower electronic state in our DFT code, 6 runs (108 atoms): 54 to 62 s each on one H100.", "r²SCAN+rVV10 search for a lower electronic state in our DFT code, 7 runs (108 atoms): 670 to 5,132 s each on 16 vCPUs (AMD EPYC 9755, Intel Xeon 6975P-C).", "screened hybrid single point in our DFT code (108 atoms): 31 s on one H200.", "screened hybrid single point with a search for a lower electronic state in our DFT code, 5 runs (108 atoms): 138 to 164 s each on one H100.", "rev-vdW-DF2 single point in our DFT code (108 atoms): 26 s on 16 vCPUs (AMD EPYC).", "rev-vdW-DF2 relaxation with a search for a lower electronic state in our DFT code, 5 runs (108 atoms): 411 to 541 s each on 16 vCPUs (AMD EPYC 9755).", "r²SCAN+rVV10 spin–orbit single point in our DFT code (108 atoms): 15 s on one H200.", "r²SCAN+rVV10 spin–orbit single point with a search for a lower electronic state in our DFT code, 5 runs (108 atoms): 59 to 66 s each on one H100."]}